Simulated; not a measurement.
{"formula": "Cs4YAc3O8", "space_group": "R-3m", "property": "relaxed structure and formation energy", "method": {"name": "r²SCAN", "program": "dft", "known_error": "On oxides and halides in our tests, it missed measured formation enthalpies by 0.07 eV per atom and volumes by 1% on average."}, "notes": ["A learned potential took the relaxation's first steps, and DFT finished it. No distortion of lower symmetry was looked for, except any that an order of spins or orbitals brings, so the crystal may be unstable against one.", "The values with spin–orbit coupling rest on a further run, with no atom moved. All the others leave it out.", "The hull is built from a list of measured and predicted phases of these elements, in the same method. Most of those were relaxed by a learned potential and then loosely by DFT, which in a few left the potential's cell as it was.", "In our tests the cohesive energies of 22 transition metals missed by 0.4 eV per atom on average, and a compound carries its elements' errors in proportion.", "A label such as Cs1 counts that element's sites, in the structure's order.", "The formation energy is relative to bcc Cs, hcp Y (ferromagnetic in r²SCAN, unlike the real metal; the moments lower that metal by about 40 meV per Y atom), fcc Ac and O₂ molecules.", "Our list of phases has no other structure of this formula, so none was compared.", "Actinium has no stable isotope, so this crystal is radioactive.", "The gap in r²SCAN is typically 20 to 30% too narrow, by our tests.", "With spin–orbit coupling a gap in r²SCAN is usually too narrow, so it needn't be nearer the real one than the gap without."], "caution": "Some of these results are doubtful; see the notes after them.", "structure": {"cell": {"a": 7.614, "c": 20.787}, "sites": [["Cs", "3a", 0, 0, 0], ["Cs", "9e", 0.5, 0, 0], ["Y", "3b", 0, 0, 0.5], ["Ac", "9d", 0.5, 0, 0.5], ["O", "6c", 0, 0, 0.2255], ["O", "18h", 0.1567, 0.8433, 0.5569]], "relaxed_in": "r²SCAN", "before_relaxation": {"source": "a calculated one from the Alexandria database", "space_group": "R-3m", "cell": {"a": 7.659, "c": 20.969}, "sites": [["Cs", "3a", 0, 0, 0], ["Cs", "9e", 0.5, 0, 0], ["Y", "3b", 0, 0, 0.5], ["Ac", "9d", 0.5, 0, 0.5], ["O", "6c", 0, 0, 0.225], ["O", "18h", 0.1577, 0.8423, 0.5566]]}}, "values": {"formation_energy_eV_per_atom": -2.746, "energy_above_hull_meV_per_atom": 27, "cohesive_energy_eV_per_atom": 5.26, "band_gap_eV": 2.62, "density_g_per_cm3": 6.82, "volume_Å3_per_atom": 21.74, "magnetic_order": "none", "formation_energy_with_spin_orbit_eV_per_atom": -2.747, "band_gap_with_spin_orbit_eV": 2.36, "dimensions_of_bonding": 3, "is_polar": false, "nearest_neighbours_Å": {"Y–O": 2.38, "Ac–O": 2.52, "Cs–O": 3.13}, "neighbours": {"Cs1": "6 O at 3.26 Å [CsO₆ octahedron, angles 76 to 104°]", "Cs2": "6 O (4 at 3.13 and 2 at 3.14 Å)", "Y": "6 O at 2.38 Å [YO₆ octahedron, angles 83 to 97°]", "Ac": "6 O (2 at 2.52 and 4 at 2.56 Å) [AcO₆ octahedron, angles 76 to 104°]", "O1": "3 Ac at 2.52 Å and 3 Cs at 3.14 Å", "O2": "1 Y at 2.38 Å, 2 Ac at 2.56 Å and 3 Cs (2 at 3.13 and 1 at 3.26 Å)"}, "shortest_distances_of_other_pairs_Å": {"Cs–Cs": 3.81, "Y–Ac": 3.81, "Ac–Ac": 3.81}, "lowest_mixture_of_other_formulas": [{"formula": "CsAcO2", "space_group": "P6_3/mmc", "share_of_atoms": 0.75, "formation_energy_eV_per_atom": -2.734, "structure_is_by_analogy": true}, {"formula": "CsYO2", "space_group": "P6_3/mmc", "share_of_atoms": 0.25, "formation_energy_eV_per_atom": -2.89, "structure_is_from": "the Materials Project"}], "energy_above_that_mixture_meV_per_atom": 27}, "notes_on_the_results": {"notes": ["Through its 6 O, Y shares edges with 6 Ac. Through its 6 O, Ac shares edges with 2 Y and 4 Ac. That count leaves out Cs.", "No moments survive from a start with parallel spins.", "Whether the band gap is direct is left open, since the calculated cell is nearly 4 copies of a smaller one, whose bands it folds together."]}, "run_times": {"relaxation_and_ground_state": ["The learned potential PET-MAD, first guess at the structure, which DFT may not use (16 atoms): 13 s on 4 vCPUs (AMD EPYC).", "r²SCAN single point, 3 runs (16 atoms): from 18 s (25 k-points) to 34 s (3×3×3 k-mesh, spin-polarised) on 4 vCPUs (Intel Xeon), summing to 77 s.", "r²SCAN relaxation (16 atoms, 3×3×3 k-mesh, 6 steps): 64 s on 4 vCPUs (Intel Xeon).", "r²SCAN single point with band energies (16 atoms, 3×3×3 k-mesh, bands at 39 k-points): 8 s on 16 vCPUs (AMD EPYC).", "r²SCAN single point with band energies (16 atoms, 3×3×3 k-mesh, bands at 3 k-points): 13 s on 4 vCPUs (Intel Xeon).", "r²SCAN+SOC single point with band energies, 2 runs (16 atoms, 25 k-points): 42 s (bands at 7 k-points) and 3.9 min (with a search for the band edges over many further k-points) on 16 vCPUs (Intel Xeon).", "Together these used 86 vCPU-minutes."]}}